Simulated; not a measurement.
{"formula": "Zr4NbTe4", "space_group": "I4/m", "property": "surface energy and work function", "of": {"face": "(1 1 0)", "termination": "Te, with Zr at 0.21 Å beneath it as cut"}, "method": {"name": "r²SCAN on a slab", "program": "dft", "known_error": "In our r²SCAN tests, work functions were 0.2 eV too low on average and up to 0.7 (37 faces of 16 crystals), and five elements' mean surface energies within 21% of measurement; compounds' are untested."}, "notes": ["The surface stress is rough: in our test on one face of a metal, it went from 0.8 to 1.9 N/m with the mesh and the thickness.", "The cut breaks 6.8 Zr–Te (2.96 Å) and 6.8 Zr–Zr (3.62 Å) bonds per nm², for the two new faces together.", "The slab is bare and stoichiometric. A learned potential (PET-OMat) chose its cut and starting positions, from which r²SCAN relaxed it. A reconstruction may have been missed, and no other thickness was tried.", "The values leave out spin–orbit coupling."], "values": {"surface_energy_J_per_m2": 0.41, "work_function_eV": 3.45, "tensile_surface_stress_averaged_over_directions_N_per_m": -0.8, "outer_atoms_move_out_from_slab_middle_A": {"Te": 0.0}}, "structure": {"cell": {"a": 10.719, "c": 3.898}, "sites": [["Zr", "8h", 0.3145, 0.377, 0], ["Nb", "2a", 0, 0, 0], ["Te", "8h", 0.0561, 0.2803, 0]], "relaxed_in": "r²SCAN", "starting_structure": "a calculated one, made by putting other elements into a structure from the Materials Project or the Crystallography Open Database and relaxing it with the learned potential PET-OMat", "slab": {"atoms": 18, "thickness_A": 15.2, "surface_cell": {"a": 3.9, "b": 7.83, "gamma": 75.6}}}, "ground_state": {"method": "r²SCAN", "program": "dft", "energy_above_hull_meV_per_atom": 0, "magnetic_order": "none"}, "run_times": {"this_property": ["The learned potential PET-OMat, first guess at the structure, which DFT may not use (9 atoms): 9 s on 4 vCPUs (AMD EPYC).", "The learned potential PET-OMat, screening and relaxations of candidate slabs, 3 runs (at most 112 atoms): from 24 s (1 face) to 2.2 min (14 faces) on 16 vCPUs, summing to 3.0 min.", "r²SCAN relaxation in a fixed cell (18 atoms, 50 k-points, cell with vacuum, 6 steps): 4 s on one H100 GPU.", "r²SCAN relaxation in a fixed cell, 2 runs (27 atoms, cell with vacuum): 58 s (30 k-points, 5 steps) and 90 s (40 k-points, 4 steps) on 16 vCPUs (Intel Xeon).", "r²SCAN single point, 5 runs: from 24 s (9 atoms, 1,120 k-points) to 78 s (9 atoms, 1,092 k-points) on 16 vCPUs, summing to 3.8 min.", "r²SCAN single point (9 atoms, 882 k-points): 2.8 min on 4 vCPUs (Intel Xeon Platinum 8175M).", "Together these used 2.7 vCPU-hours and 4 s of an H100.", "These runs were for 3 cuts of its faces together."]}}